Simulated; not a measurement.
{"step": "CH3NH2* → CH3NH* + H*", "face": "TiSi(210)", "about": "Part of a network of reactions for the thermal atomic layer deposition of TiSi on itself. The slab was cut from the crystal at rev-vdW-DF2's lattice (a = 6.520, b = 3.632, c = 4.994 Å), and is 8.2 Å thick, with its lowest 56% of atoms held and Si outermost. In rev-vdW-DF2 it had the lowest surface energy of 38 endings of 9 low-index faces that aren't polar, each in its smallest cell, at chemical potentials midway between those of the film's equilibria with its two neighbouring solids. In rev-vdW-DF2's tests of this slab with Cl, CO and an adatom, a finer k-mesh than the energies' moved an energy of adsorption by up to 0.005 eV (0.3%), a wider cell (where the site was the same) by 0.006 eV (0.4%), and more held layers by 0.03 eV (1.6%), where the percentages are of those energies' mean size.", "method": "Plane-wave PAW DFT in our DFT code. rev-vdW-DF2 made the structures and vibrations, from starts that learned potentials proposed, and r²SCAN+rVV10, optB88-vdW and RPBE are single points on those structures. optB88-vdW is close kin to rev-vdW-DF2, so their agreement shows little, and RPBE has no dispersion, so it binds large fragments too weakly. A star marks what is adsorbed. Each fragment is alone in its cell on a clean face, where a film that grows is crowded and rough. Energies are electronic, with no zero-point energy unless they say so. The slab is Ti32Si32, with its lowest 36 atoms held, in a cell of 0.97 nm² by 25 Å, with a dipole correction. Its k-mesh is 2×2 shifted for structures and 3×3 shifted for energies, which are extrapolated from a Gaussian smearing of 0.2 eV. Each energy had a search for lower electronic states. rev-vdW-DF2's also tested for a magnet, and the other methods have spin only where it found one. Wavenumbers are with the slab held still, so by the reduced mass the stretch of a bond to one of its atoms is too low, by up to about half where that atom is much the lighter. Reactants and products are each at their lowest found, and apart, from runs that aren't among those timed here. Free molecules and solids were relaxed in rev-vdW-DF2 too, in cells and meshes of their own, and each method has one cutoff for them and the slab. Atoms count as bonded within 1.22 times the sum of their covalent radii plus 0.1 Å, and hollows of different stacking aren't told apart.", "search": "The learned potential PET-MAD began 18 scans and 40 guesses with the bonds half made, and refined the lowest, which it also tried at 24 other places. Another learned potential climbed from 32 copies of the lowest tops. DFT tried 4 of the lowest paths, and a lower one may exist. Moves between sites and conformers are taken to be faster than the step. One calculator jumped between all these structures, which is the likely cause of any warning on its trajectory's energy.", "known_errors": ["Against 15 barriers of small molecules on Ru, Rh, Ir and NiAl, derived from measurements (three are those of functionals that match molecular beams, one of them RPBE), the mean absolute error was 0.41 eV (46% of the mean size) in rev-vdW-DF2, 0.50 (55%) in r²SCAN+rVV10, 0.35 (39%) in optB88-vdW and 0.16 (18%) in RPBE. On average rev-vdW-DF2 put the 7 from the gas 0.56 eV (77%) too low, the 5 splittings on the surface 0.29 eV (31%) too low and the 3 recombinations 0.28 eV (22%) too high. In rev-vdW-DF2, 29 differences between them of over 0.2 eV (0.87 on average) were 58% off, and 86% had the right sign. So rev-vdW-DF2 missed our pass mark (0.2 eV and 25%, with differences under 50% off and 85% right in sign). RPBE met it. Trends between faces are barely tested. No measured case had a halogen, a precursor or a large ligand, or was on Mo or a silicide.", "A random 162 steps were searched again on PET-MAD alone, about three times as hard and from another seed. In rev-vdW-DF2 its top was over 0.1 eV lower (about 14% of a typical barrier) in 24, and that much higher in 11. Only 10 of the lower ones were converged saddles that lead to the products, and those were at most 0.5 eV lower.", "As a test of the program alone, VASP made r²SCAN+rVV10 single points on the same structures for 1099 steps of smaller fragments without spin. Its barriers differed from our DFT code's by a mean 0.004 eV (0.6% of their mean size), and by at most 0.03."], "outcome": "The top is a saddle that was converged on DFT's forces, with a negative curvature along its mode. DFT relaxations from its two sides gave the structures before and after it. Those could stop at 0.05 eV/Å, so either may be a shelf and no true minimum.", "top_above_the_reactants_eV": {"rev-vdW-DF2": 1.19, "r²SCAN+rVV10": 1.28, "optB88-vdW": 1.22, "RPBE": 1.29, "range": "0.10 eV, 8% of their mean size (0.09 eV without RPBE)"}, "top_above_the_free_molecule_eV": {"rev-vdW-DF2": -0.19, "r²SCAN+rVV10": -0.19, "optB88-vdW": -0.19, "RPBE": 0.5, "range": "0.69 eV, 258% of their mean size (0.00 eV without RPBE)", "signs": "differ, but only by RPBE's"}, "reaction_energy_eV": {"rev-vdW-DF2": 0.23, "r²SCAN+rVV10": 0.29, "optB88-vdW": 0.26, "RPBE": 0.45, "range": "0.22 eV, 72% of their mean size (0.06 eV without RPBE)", "signs": "agree"}, "rates": {"about": "By transition-state theory, at kT/h over the highest in free energy of the top and the two sides, with no tunnelling, diffusion or count of equivalent paths. Where two fragments meet, a constant is per site, and is to be multiplied by both coverages. The adsorbate's atoms vibrate harmonically on a rigid slab, with imaginary modes and those under 50 cm⁻¹ raised to that, which understates the entropy of what is loosely bound.", "°C": [200, 300, 400], "forward": {"rev-vdW-DF2_zero_point_change_to_the_top_eV": -0.23, "rev-vdW-DF2_prefactor_over_the_top_at_300_°C_per_s": "3.7e+12", "log10_rate_constant_per_s": {"rev-vdW-DF2": [2.3, 4.1, 5.4], "r²SCAN+rVV10": [1.3, 3.3, 4.8], "optB88-vdW": [2.0, 3.9, 5.3], "RPBE": [1.3, 3.3, 4.7], "range": [1.0, 0.8, 0.7], "range_without_RPBE": [1.0, 0.8, 0.6]}}, "backward": {"rev-vdW-DF2_zero_point_change_to_the_top_eV": -0.08, "rev-vdW-DF2_prefactor_over_the_top_at_300_°C_per_s": "2.8e+13", "log10_rate_constant_per_s": {"rev-vdW-DF2": [3.9, 5.7, 6.9], "r²SCAN+rVV10": [3.6, 5.4, 6.7], "optB88-vdW": [4.0, 5.7, 6.9], "RPBE": [5.3, 6.8, 7.9], "range": [1.7, 1.4, 1.2], "range_without_RPBE": [0.4, 0.3, 0.2]}}, "from_the_gas": {"about": "Of an ideal gas that is trapped at every collision, and then either leaves or takes this step, on 15 sites a nm².", "collisions_per_site_and_s_at_10_Pa": [14000.0, 13000.0, 12000.0], "log10_chance_per_collision": {"rev-vdW-DF2": [-0.6, -1.0, -1.3], "r²SCAN+rVV10": [-0.6, -1.0, -1.2], "optB88-vdW": [-0.6, -1.0, -1.2], "RPBE": [-7.8, -7.0, -6.4], "range": [7.2, 6.0, 5.2], "range_without_RPBE": [0.0, 0.0, 0.1]}}}, "in_rev-vdW-DF2": {"apart": {"CH3NH2*": "N to 1 Ti", "CH3NH*": "N to 1 Si and 1 Ti", "H*": "H to 1 Si and 2 Ti"}, "along_the_path": {"before": {"eV_against_the_top_on_the_structures_mesh": -1.15, "parting_N5–H7_Å": 1.03, "bonded": "N to 1 Ti"}, "top": {"eV_against_the_top_on_the_structures_mesh": 0.0, "parting_N5–H7_Å": 1.54, "bonded": "N to 1 Ti; H to 1 Si and 1 Ti"}, "after": {"eV_against_the_top_on_the_structures_mesh": -0.28, "parting_N5–H7_Å": 2.26, "bonded": "N to 1 Ti; H to 1 Si and 1 Ti"}}, "at_the_top": {"bonds_to_the_slab_Å": {"N5–Ti(s)": [2.02], "H7–Si(s)": [1.75], "H7–Ti(s)": [1.93]}, "own_bonds_Å": {"C1–H2": 1.1, "C1–H3": 1.1, "C1–H4": 1.1, "C1–N5": 1.45, "N5–H6": 1.02}, "bader_charge_e": -0.54, "bader_charges_e": {"C1": 0.35, "H2": 0.0, "H3": 0.0, "H4": 0.02, "N5": -1.08, "H6": 0.36, "H7": -0.19}, "work_function_eV": {"clean": 4.59, "with_it": 4.01}, "d_band_centre_of_the_bonded_atoms_when_clean_eV": 0.99, "largest_move_of_a_slab_atom_Å": 0.26, "wavenumbers_cm-1": "880i 79 90 140 198 368 404 497 812 1018 1057 1071 1251 1287 1395 1416 1436 2888 2937 2969 3377", "structure_Å": "C1 0.00 0.00 2.68; H2 -0.82 -0.55 2.18; H3 -0.36 0.35 3.66; H4 0.81 -0.73 2.83; N5 0.45 1.09 1.83; H6 0.90 1.84 2.37; H7 -0.89 1.45 1.16; Ti(s) 0.52 1.46 -0.16; Si(s) -2.19 1.42 -0.01"}}, "notes": ["No barrier was sought between the gas and its adsorbed state."], "run_times": ["a search for a fragment's poses with the learned potential PET-MAD (71 atoms): 167 s on 16 vCPUs (AMD EPYC).", "a search for a step's saddles with the learned potential PET-MAD (71 atoms): 882 s on 16 vCPUs (AMD EPYC).", "rev-vdW-DF2 search for a saddle and its ends in our DFT code, with the learned potential PET-MAD choosing the steps, 2 runs (71 atoms): 419 to 1,197 s each on 16 vCPUs (AMD EPYC, Intel Xeon).", "rev-vdW-DF2 relaxation of a slab in our DFT code (64 atoms): 52 s on 16 vCPUs (Intel Xeon).", "rev-vdW-DF2 single point on a slab in our DFT code, with a search for lower electronic states, 3 runs (64 to 71 atoms): 60 to 556 s each on 16 vCPUs (AMD EPYC, Intel Xeon).", "r²SCAN+rVV10 single point on a slab in our DFT code, with a search for lower electronic states, 2 runs (64 to 71 atoms): 114 to 346 s each on 16 vCPUs (AMD EPYC, Intel Xeon).", "optB88-vdW single point on a slab in our DFT code, with a search for lower electronic states, 2 runs (64 to 71 atoms): 72 to 78 s each on 16 vCPUs (Intel Xeon).", "RPBE single point on a slab in our DFT code, with a search for lower electronic states, 2 runs (64 to 71 atoms): 32 to 51 s each on 16 vCPUs (Intel Xeon).", "searches for saddles and their ends with a learned potential, and not DFT (71 atoms): 21 s on one shared H100.", "rev-vdW-DF2 force constants of an adsorbate by finite differences in our DFT code, 2 runs (71 atoms): 147 to 310 s each on 16 vCPUs (AMD EPYC)."]}